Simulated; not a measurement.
{"formula": "YSc3", "space_group": "Imm2", "property": "optical response and colour of a metal", "method": {"name": "r²SCAN", "program": "dft", "known_error": "In our tests on 21 metals, its reflectance near 633 nm missed the measured one by 4 percentage points in the median, but by 19 to 28 in copper, TiN and AuAl₂, and in an earlier test by 38 in VN."}, "notes": ["The spectrum is that of independent particles, without local fields or spin–orbit coupling. The free electrons' damping isn't calculated, but taken as 0.1 eV. The transitions between bands are smeared by 0.1 eV, and their lifetimes, which would smooth peaks and dips, are left out.", "A reflectance is a flat surface's at normal incidence, and the colour is that of its mirror reflection in daylight. They and ε are means over polarisations. The film is free-standing and has that mean ε, and the sunlight is AM1.5G. The sphere is far smaller than the wavelength, and a value for a range is a mean over photon energy.", "These are the figures of the magnetic order that is given, and can change much with that order. The plasma energy and colour can be far off if the moments are false.", "The lowest plasmon is taken as the first energy at which ε₁ rises through zero with an ε₂ under 2, or under 5 if that zero is sharp. The strongest peak of energy loss can lie far higher.", "The remaining notes are on the crystal's structure and ground state.", "r²SCAN can give a metal moments that are too large, or that the real one lacks, and can choose the wrong order."], "caution": "The crystal's structure or ground state is in some doubt; see the notes after the results.", "values": {"unscreened_plasma_energy_of_free_electrons_eV": 2.72, "least_unscreened_plasma_energy_over_polarisations_eV": 2.4, "polarisation_of_plasmon_and_onset": "along b", "lowest_plasmon_eV": 7.18, "interband_onset_eV": null, "reflectance_percent": {"450 nm": 57, "550 nm": 55, "633 nm": 54, "650 nm": 53}, "permittivity_at_633_nm": {"ε1": 0.0, "ε2": 20}, "interband_ε2": {"0.5 eV": 28, "0.75 eV": 29, "1 eV": 26, "1.25 eV": 25, "1.5 eV": 21, "2 eV": 20, "3 eV": 9.0, "5 eV": 3.7}, "colour_CIELAB": {"L*": 79, "a*": 0, "b*": -3, "C*": 3}, "sunlight_absorbed_by_an_opaque_piece_percent": 45, "daylight_through_a_10_nm_film_percent": 24, "width_of_hyperbolic_range_eV": 0.0, "absorption_of_a_small_sphere_in_water_um2_per_um3": {"400 to 700 nm": 19, "700 to 1350 nm": 5.8}, "mean_interband_ε2_from_800_to_2500_nm": 26}, "structure": {"cell": {"a": 3.389, "b": 10.956, "c": 5.839}, "sites": [["Y", "2a", 0, 0, 0], ["Sc", "2b", 0, 0.5, 0.0054], ["Sc", "4d", 0, 0.2454, 0.3394]], "relaxed_in": "r²SCAN", "starting_structure": "a calculated one from the Alexandria database"}, "ground_state": {"method": "r²SCAN", "program": "dft", "energy_above_hull_meV_per_atom": 40, "magnetic_order": "ferromagnetic"}, "notes_on_the_results": {"notes": ["The free electrons' plasma energy is 2.72 eV (2.5 along a, 3.2 along b and 2.4 along c). The plasmon is given for light polarised along b, where the crystal conducts best. That polarisation's ε₁ first rises through zero at 0.62 eV, but with an ε₂ of 23 that is too damped to count as a plasmon. The lowest zero that is sharp, or has little loss, is the plasmon at 7.18 eV. By axis, the lowest plasmons are: 7.58 eV (a zero at 0.45 eV is too damped) along a, 7.18 eV (a zero at 0.62 eV is too damped) along b and none under 8 eV (a zero at 0.45 eV is too damped) along c.", "Up to 8 eV, the mean ε₂ of the transitions between bands has a local peak of 4.1 at 6.3 eV. For light polarised along b, the ε₂ of the transitions between bands is already over 1 at 0.3 eV, the lowest energy that is looked at, so no onset is given. A clear window, in which it stays under 1 just above the plasmon, is looked for only where the plasmon lies under 5 eV.", "At 633 nm, by axis, ε is −0.61 + 22i along a, 0.61 + 18i along b and 0.01 + 21i along c. Depending on the polarisation, it reflects 55% along a, 51% along b and 55% along c, a contrast of 4 points.", "The absorption of a small sphere of it in water has no strong, clear peak between 0.5 and 5 eV, but rises to 111 μm² per μm³ by 5 eV. The sphere's plasmon needs ε₁ near −3.5 and a small ε₂.", "From 5.66 eV to 6.27 eV, ε₁ is negative for one polarisation and positive for another, and that is the widest of several such stretches. But to count as hyperbolic it has to be larger in size than ε₂ in both, and no such range is 0.05 eV wide. Within that stretch it comes nearest at 6.12 eV, where ε is −0.60 + 3.8i along a, 0.35 + 3.5i along b and −0.17 + 3.8i along c.", "The remaining notes are on the crystal's structure and ground state.", "Another structure of this formula, one built by analogy with a form of Lu₃Y, in space group P6_3/mmc, lies 16 meV per atom below the crystal."]}, "run_times": {"this_property": ["r²SCAN single point with independent-particle optics (4 atoms, 1,920 k-points, 480-point k-mesh for the optics, 77 bands, k·p interpolation between the k-points, spin-polarised): 39 s on 16 vCPUs (AMD EPYC)."]}}